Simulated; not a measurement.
{"formula": "Ag2BeGeSe4", "space_group": "I-4", "property": "self-trapping of a carrier as a small polaron", "of": {"carrier": "electron"}, "method": {"name": "r²SCAN supercell at one k-point, searched from several distortions in PBEsol, with the carrier's self-interaction avoided by taking its energy from an orbital of the distorted, neutral cell and its forces from a run with a twentieth of it, and corrected for the cell's size", "program": "VASP 6.6.1, with our DFT code for the permittivities, and pydefect 0.10.1 for the correction", "known_error": "In 34 cases in oxides and halides, of which only three were free holes, it agreed with measurement on whether a carrier traps itself."}, "notes": ["A starting distortion around a single atom was calculated for Ge and Ag, and for no other element.", "The remaining notes are on the crystal's structure and ground state.", "r²SCAN puts Cu's and Ag's filled d levels too high, so such a compound's gap is typically 0.6 to 1.1 eV too narrow, and can close."], "structure": {"cell": {"a": 5.937, "c": 10.444}, "sites": [["Ag", "2a", 0, 0, 0], ["Ag", "2c", 0, 0.5, 0.25], ["Be", "2b", 0, 0, 0.5], ["Ge", "2d", 0, 0.5, 0.75], ["Se", "8g", 0.2022, 0.2414, 0.6183]], "relaxed_in": "r²SCAN", "starting_structure": "a calculated one from the Alexandria database"}, "values": {"trapping_energy_eV": 0.0}, "ground_state": {"method": "r²SCAN", "program": "our DFT code", "energy_above_hull_meV_per_atom": 8, "magnetic_order": "none"}, "notes_on_the_results": {"notes": ["The supercell has 48 atoms, and its images lie 10.7 Å apart. In that cell, at one mean-value k-point, away from Γ, VASP relaxed three starting distortions with PBEsol, and then with r²SCAN the lowest that stayed localised. In r²SCAN, at that k-point, the undistorted cell's lowest empty orbital is 62% on Se, 27% on Ge and 9% on Ag, counting only what lies within spheres about the atoms, which would miss much of it if it is s-like. The electron's level is the energy of the lowest empty orbital of the distorted, neutral cell.", "A localised electron is only metastable, and costs 0.32 eV more than a free one at the conduction-band bottom. So the trapping energy is given as 0. Its level lies 0.12 eV below that edge, and the distortion costs 0.44 eV.", "22% of its orbital is on one Ge, with 52% in all on four Se nearby. The Ge's 4 bonds to Se, of 2.39 Å, lengthen by 0.13 Å.", "These energies already include pydefect's correction for the cell's small size, mostly for the ions' polarisation beyond it. It lowers the electron's energy by 0.05 eV and deepens its level by 0.11 eV, but those parts depend on the supercell, and only the totals belong to the crystal. The correction uses a high-frequency permittivity of 7.9 to 8.1 by axis, and a static permittivity of 10.4 to 10.8 by axis."]}, "run_times": {"this_property": ["Our DFT code, r²SCAN single point (8 atoms, 4×4×4 k-mesh): 5 s on 4 vCPUs (AMD EPYC 9R45).", "Our DFT code, r²SCAN DFPT Γ-point phonons, permittivity and Born charges with their ground state (8 atoms, 128 k-points, 432-point k-mesh for the density and further k-points of its own for the field's response): 1.7 min on 16 vCPUs (Intel Xeon).", "pydefect, finite-size charge corrections, 4 runs: 2 s each on 4 vCPUs (AMD EPYC), summing to 8 s."]}}